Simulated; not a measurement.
{"fragment": "NO", "formula": "NO", "face": "Rh(211)", "about": "Part of a network of reactions for the thermal atomic layer deposition of Rh on itself. The slab was cut from the crystal at rev-vdW-DF2's lattice (a = 3.811 Å), and is 8.4 Å thick, with its lowest 50% of atoms held. It has (111) terraces three atoms wide, between (100) steps. In rev-vdW-DF2's tests of this slab with Cl, CO and an adatom, a finer k-mesh than the energies' moved an energy of adsorption by up to 0.02 eV (1.3%), a wider cell (where the site was the same) by 0.006 eV (0.4%), and more held layers by 0.03 eV (1.7%), where the percentages are of those energies' mean size. The clean slab has no moment in rev-vdW-DF2, but r²SCAN+rVV10 has a magnetic state that is 2 meV an atom lower, which isn't used.", "method": "Plane-wave PAW DFT. rev-vdW-DF2 made the structures and vibrations, from starts that learned potentials proposed, and r²SCAN+rVV10, optB88-vdW and RPBE are single points on those structures. optB88-vdW is close kin to rev-vdW-DF2, so their agreement shows little, and RPBE has no dispersion, so it binds large fragments too weakly. A star marks what is adsorbed. Each fragment is alone in its cell on a clean face, where a film that grows is crowded and rough. Energies are electronic, with no zero-point energy unless they say so. The slab is Rh72, with its lowest 36 atoms held, in a cell of 1.07 nm² by 25 Å, with a dipole correction. Its k-mesh is 2×2 shifted for structures and 3×3 for energies, which are extrapolated from a Gaussian smearing of 0.2 eV. Each energy had a search for lower electronic states. rev-vdW-DF2's also tested for a magnet, and the other methods have spin only where it found one. Free molecules and solids were relaxed in rev-vdW-DF2 too, in cells and meshes of their own, and each method has one cutoff for them and the slab. Atoms count as bonded within 1.22 times the sum of their covalent radii plus 0.1 Å, and hollows of different stacking aren't told apart. Wavenumbers are with the slab held still, so by the reduced mass the stretch of a bond to one of its atoms is too low, by up to about half where that atom is much the lighter.", "search": "The learned potential PET-MAD relaxed 40 starts, which were made by docking it at random sites. It then tried 16 changes to the lowest. Another learned potential relaxed 48 more starts. DFT relaxed 5 of the proposed structures.", "known_errors": ["Against 9 binding energies of H, O and small molecules on Ru, Rh and Ir, derived from measurements, the mean absolute error was 0.33 eV (29% of the mean size) in rev-vdW-DF2, 0.49 (43%) in r²SCAN+rVV10, 0.33 (29%) in optB88-vdW and 0.29 (25%) in RPBE. In rev-vdW-DF2, all of them were too strong. RPBE's error is mostly that of NH₃ and two alkanes, which it binds too weakly or not at all. In rev-vdW-DF2, 7 differences between them of over 0.2 eV (0.61 on average) were 25% off, and 100% had the right sign. So rev-vdW-DF2 missed our pass mark (0.2 eV and 25%, with differences under 50% off and 85% right in sign). Trends between faces are barely tested. No measured case had a halogen, a precursor or a large ligand, or was on Mo or a compound.", "A random 75 early fragments were searched again, about three times as hard and from another seed. In rev-vdW-DF2 that found a state over 0.1 eV lower (3% of a mean formation energy) in 6 of them, by at most 0.8 eV. The larger ones among them had had about 50 to 65 starts on PET-MAD, where later ones have 112."], "adsorption_energy_eV": {"reaction": "NO(g) → NO*", "unpaired_electrons_in_the_gas": 1, "rev-vdW-DF2": -2.89, "r²SCAN+rVV10": -2.94, "optB88-vdW": -2.83, "RPBE": -2.38, "range": "0.56 eV, 20% of their mean size (0.11 eV without RPBE)", "signs": "agree"}, "formation_energy_eV": {"reaction": "NH3(g) + H2O(g) → NO* + 2.5 H2(g)", "rev-vdW-DF2": 1.32, "r²SCAN+rVV10": 1.52, "optB88-vdW": 1.27, "RPBE": 1.72, "range": "0.45 eV, 31% of their mean size (0.25 eV without RPBE)", "signs": "agree"}, "desorption": {"about": "Whole, by detailed balance with an ideal gas, assuming that every collision sticks with no barrier, on 15 sites a nm². It may react sooner. The adsorbate's atoms vibrate harmonically on a rigid slab, with imaginary modes and those under 50 cm⁻¹ raised to that, which understates the entropy of what is loosely bound.", "°C": [200, 300, 400], "rev-vdW-DF2_zero_point_change_on_adsorbing_eV": 0.06, "free_energy_of_adsorption_at_10_Pa_eV": {"rev-vdW-DF2": [-1.69, -1.44, -1.21], "r²SCAN+rVV10": [-1.73, -1.49, -1.25], "optB88-vdW": [-1.63, -1.39, -1.15], "RPBE": [-1.17, -0.93, -0.69]}, "log10_rate_constant_per_s": {"rev-vdW-DF2": [-13.8, -8.6, -4.9], "r²SCAN+rVV10": [-14.3, -9.0, -5.3], "optB88-vdW": [-13.2, -8.1, -4.5], "RPBE": [-8.3, -4.0, -1.1], "range": [6.0, 5.0, 4.2], "range_without_RPBE": [1.1, 0.9, 0.8]}}, "in_rev-vdW-DF2": {"bonded": "N to 2 Rh", "bonds_to_the_slab_Å": {"N1–Rh(s)": [1.93, 1.93]}, "own_bonds_Å": {"N1–O2": 1.19}, "bader_charge_e": -0.38, "bader_charges_e": {"N1": -0.0, "O2": -0.37}, "work_function_eV": {"clean": 5.15, "with_it": 5.37}, "d_band_centre_of_the_bonded_atoms_when_clean_eV": -1.6, "largest_move_of_a_slab_atom_Å": 0.1, "wavenumbers_cm-1": "40 170 308 370 437 1590", "poses_and_their_eV_above_it_on_the_structures_mesh": [["N to 2 Rh", 0.0], ["N to 3 Rh", 0.13], ["N to 1 Rh", 0.33], ["N to 3 Rh", 0.34], ["N to 3 Rh; O to 2 Rh", 0.37]], "structure_Å": "N1 0.00 0.00 1.43; O2 0.21 0.26 2.57; Rh(s) -1.28 0.57 0.09; Rh(s) 0.81 -1.14 0.09"}, "run_times": ["a search for a fragment's poses with the learned potential PET-MAD (74 atoms): 142 s on 16 vCPUs (AMD EPYC).", "relaxations with a learned potential, and not DFT (74 atoms): 9 s on one shared H100.", "rev-vdW-DF2 relaxation of a slab, 6 runs (72 to 74 atoms): 34 to 87 s each on 16 vCPUs (AMD EPYC).", "rev-vdW-DF2 single point on a slab, with a search for lower electronic states, 3 runs (72 to 74 atoms): 25 to 363 s each on 16 vCPUs (AMD EPYC).", "r²SCAN+rVV10 single point on a slab, with a search for lower electronic states, 2 runs (72 to 74 atoms): 122 to 136 s each on 16 vCPUs (AMD EPYC).", "optB88-vdW single point on a slab, with a search for lower electronic states, 2 runs (72 to 74 atoms): 38 to 39 s each on 16 vCPUs (AMD EPYC).", "RPBE single point on a slab, with a search for lower electronic states, 2 runs (72 to 74 atoms): 29 to 31 s each on 16 vCPUs (AMD EPYC).", "rev-vdW-DF2 force constants of an adsorbate by finite differences in the DFT code (74 atoms): 172 s on 16 vCPUs (AMD EPYC)."]}